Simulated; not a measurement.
{"title": "Electromigration: the electrons' wind on Al as it jumps into a vacancy of Pd2Al3", "method": "Plane-wave PAW DFT, at 570 eV with a Fermi–Dirac smearing of 0.1 eV and no spin–orbit coupling, in a cell of 90 sites at the cold lattice. r²SCAN relaxed this named jump's ends, from shaken starts, and its path, by a nudged elastic band of five images that also tried three routes to the side, and searched its start and top for lower electronic states. Other routes through the crystal weren't searched here. On a spline through that band, and with no further relaxation, 11 images gave self-consistent Hamiltonians on 4×4×4 k-points, which the program projected on s, p and d orbitals on 2×2×2. The highest energy is that of a parabola through the top three. The wind is from our own script, and not from that program. It sets each Hamiltonian into the infinite crystal, solves for the scattered waves at the Fermi level (broadened by 0.06 eV) to all orders, fills them as a current would with one relaxation time for all, and sums their work on the atom and its yielding neighbours. Between images it interpolates the Hamiltonians by a cubic, and takes more points of that wherever the force peaks. PBEsol, RPBE and LAK take the same path, scaled to each one's own volume of the crystal, and start from the same spin state. This is a jump in the bulk, whereas atoms in a thin line mostly move along its boundaries and faces. LAK's energies aren't given.", "our tests": "From cells of 64 sites to ones of 108 or 125, r²SCAN's K changed by 1 to 11% for the own atoms of Al, Cu and Mo, by 9 µΩ·cm (over half of a value near zero) for Rh's, and by 40% for Ni in NiAl. From about 100 sites to twice as many, it changed by 7% for that jump and by 4% for one of Al in CuAl2. Twice as many images changed it by 2% or less for Mn in Cu and Nb in Al3Nb, by 3 and 12 µΩ·cm (17% and nearly all, of values near zero) for Ir in IrAl and Rh in RhSi, and by 6 to 48% for Co in Cu, Rh, Ir, W and Co2Si, whose electronic state seems to switch on the way. A band of 11 images changed it by at most 5% in five crooked jumps, and twice the broadening raised Mo's by 11%. On unrelaxed jumps in PBEsol, a rough second route through the program's own linear response gave the force at the top within about 15% in Cu and Al and 35% in Mo. The single relaxation time is untested, and matters most where electrons and holes nearly cancel.", "lab check": "This method missed its lab check. Against 14 firmly measured effective charges times resistivities, nearly all in noble or simple metals, the main method had the wrong sign in 1 (sodium, whose cold cell distorted), and erred by a factor of 1.7 on average, with a wrong sign counted as tenfold. Against 14 less certain ones it had the wrong sign in 4, and the factor was 3.3. In transition metals its sign was wrong in 3 of 4. Most measurements include the direct force, and laboratories differ severalfold. We found none for Ru, Mo, Rh, Ir, W or a compound.", "host": {"formula": "Pd2Al3", "structure": "D513", "space group": "P-3m1 (164)", "a, b and c in r²SCAN, Å": [4.218, 4.218, 5.163]}, "jump": {"sites": "from the Al site 1a to the Al site 2d", "length, Å": 3.05, "in units of a, b and c": [0.33, 0.67, -0.35], "its path, in r²SCAN": "With its copies this jump leads only within layers. By itself it then carries matter only that way, so K along the jump needn't be that of the drift. The path bends 0.7 Å off the straight line."}, "result": {"about": "K is the current's work over the whole jump, divided by the jump's length, the charge e and the current density. It's negative where the atom is pushed along the electrons' flow, towards the anode, and K over the metal's resistivity is the wind's part of this jump's effective charge Z*. The field's direct force isn't in it. An element's measured Z* combines all the jumps that carry it through the crystal, and a solute's also has the flow of vacancies around it.", "the wind's coefficient K, in µΩ·cm, for a current along the jump": {"r²SCAN": -91, "PBEsol": -80, "RPBE": -91, "LAK": -104}, "K with the Fermi level 0.05 eV lower and higher, in r²SCAN": [-91, -87], "direction": "As calculated, with the current along the jump, the wind pushes it along the electrons' flow in each method, and their range is 26% of their mean. K's real sign may be the opposite, since this method often had the wrong sign against the few, uncertain measurements in transition metals.", "K for other currents, over the jump's length in their direction, in r²SCAN": {"along c": -79, "across c": -98}, "the size of its mean force at 10 MA/cm², in r²SCAN, eV/µm": 0.091, "the highest energy over the start, with no current, eV": {"r²SCAN": 0.74, "PBEsol": 0.69, "RPBE": 0.61}, "rates": {"about": "The common logarithm of (kT/h) exp(−E/kT), per second, for this jump once the vacancy is there, with the highest energy as E. The prefactor is assumed, so it may be a power of ten or two off. In our tests, larger cells changed such barriers by up to 7%, or by up to about 2.5 powers of ten at 105 °C.", "105 °C": {"r²SCAN": 3.0, "PBEsol": 3.7, "RPBE": 4.8}, "400 °C": {"r²SCAN": 7.6, "PBEsol": 8.0, "RPBE": 8.6}}, "the highest energy over the end, for the jump back, eV": {"r²SCAN": 1.13, "PBEsol": 1.0, "RPBE": 0.97}}, "along the path, in r²SCAN": {"the atom's progress along the jump at each image, Å": [0.08, 0.32, 0.59, 0.89, 1.21, 1.55, 1.87, 2.19, 2.49, 2.76, 3.0], "energy at each image, eV": [0.0, 0.08, 0.28, 0.51, 0.7, 0.74, 0.59, 0.3, -0.01, -0.27, -0.39], "K in each stretch between images, µΩ·cm": [-22, -52, -78, -114, -160, -193, -158, -85, -26, 7], "its nearest atoms in r²SCAN, Å": {"at the start": ["1 Pd at 2.54", "1 Pd at 2.55", "1 Pd at 2.56", "1 Pd at 2.57", "2 Pd at 2.61", "2 Al at 3.01"], "at the top": ["2 Pd at 2.39", "1 Pd at 2.72"]}, "the whole defect's resistivity, µΩ·cm per at.%": {"by our script, with Ziman's formula, along the jump": {"at the start": 16.0, "at the middle image": 18.5}, "at the start, as a mean over directions": {"by that formula": 15.7, "by the program's own solver, in r²SCAN": 16.2}}}, "series": ["The electrons' wind on the host atoms in conductors for wiring"], "structures, in r²SCAN": {"crystal": {"primitive vectors, Å": [[4.218, 0.0, 0.0], [-2.109, 3.6529, 0.0], [0.0, 0.0, 5.1626]], "atoms, Å": ["Al 0 0 0", "Al 0 2.4353 3.3336", "Al 2.109 1.2176 1.829", "Pd 0 2.4353 0.8108", "Pd 2.109 1.2176 4.3517"], "supercell, in primitive vectors": [[-2, -1, 2], [1, 2, 2], [-1, 1, -2]]}, "the jump's two sites, Å": [[0.0, 0.0, 0.0], [-0.0, 2.4353, -1.829]], "the atom and its nearest at the start, from its first site": ["Al 0.002 0.038 -0.083", "Pd 2.157 1.19 -0.794", "Pd -2.157 1.19 -0.795", "Pd 0.001 2.435 0.807", "Pd 0 -2.432 -0.812", "Pd -2.102 -1.227 0.817", "Pd 2.104 -1.228 0.817", "Al 2.108 -1.202 -1.835", "Al -2.113 -1.2 -1.837", "Al -2.094 1.226 1.818", "Al 2.102 1.224 1.818", "Al 0.003 -2.432 1.827", "Al -2.023 1.267 -3.298", "Al 2.035 1.262 -3.299", "Al 0.003 -2.433 -3.334", "Al 2.075 3.633 -0.087", "Al -2.075 3.636 -0.083", "Al -0.004 2.433 3.32"], "the atom and its nearest at the top, from its first site": ["Al -0.001 0.76 -1.428", "Pd 2.253 1.203 -0.781", "Pd -2.254 1.202 -0.78", "Pd -0.001 2.381 0.761", "Al -2.11 1.241 -3.32", "Al 2.121 1.236 -3.321", "Al 2.15 -1.224 -1.831", "Al -2.157 -1.223 -1.831", "Pd -0.001 -2.307 -0.849", "Pd 0.001 2.379 -4.351", "Pd -2.11 -1.212 0.824", "Pd 2.114 -1.213 0.824", "Al 0.005 -2.407 -3.35", "Al 2.075 3.632 -0.062", "Al -2.076 3.635 -0.062", "Al 0.001 -0.017 -5.157", "Al -2.088 1.218 1.813", "Al 2.094 1.217 1.814", "Pd -2.125 -1.229 -4.369", "Pd 2.129 -1.23 -4.369", "Pd 0 4.936 -0.793"]}, "run_times": ["r²SCAN relaxation of the perfect crystal (5 atoms): 21 s on 8 vCPUs (AMD EPYC).", "r²SCAN relaxations and nudged elastic band in the DFT code (89 atoms): 2,670 s on 16 vCPUs (Intel Xeon).", "r²SCAN single points along a jump, with their models in local orbitals, in the DFT code (89 atoms): 2,896 s on 16 vCPUs (AMD EPYC).", "PBEsol stresses of the perfect crystal, for its volume, in the DFT code (5 atoms): 26 s on 8 vCPUs (AMD EPYC).", "PBEsol single points along a jump, with their models in local orbitals, in the DFT code (89 atoms): 3,288 s on 16 vCPUs (Intel Xeon 6975P-C).", "RPBE stresses of the perfect crystal, for its volume, in the DFT code (5 atoms): 28 s on 8 vCPUs (AMD EPYC).", "RPBE single points along a jump, with their models in local orbitals, in the DFT code (89 atoms): 1,974 s on 16 vCPUs (AMD EPYC).", "LAK stresses of the perfect crystal, for its volume, in the DFT code (5 atoms): 34 s on 8 vCPUs (Intel Xeon).", "LAK single points along a jump, with their models in local orbitals, in the DFT code (89 atoms): 4,316 s on 16 vCPUs (Intel Xeon 6975P-C).", "r²SCAN residual resistivity in the DFT code (89 atoms): 127 s on 16 vCPUs (AMD EPYC)."]}